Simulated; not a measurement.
{"formula": "InSb", "space_group": "F-43m", "property": "the elastic constants, and the bulk, shear and Young's moduli", "method": {"name": "small strains, starting from the crystal as relaxed in AM05", "program": "VASP 6.6.1", "run_in": "AM05", "as_run": ["VASP strained the relaxed crystal, in AM05."], "in_general": "The cell is strained slightly along each independent direction, its atoms are relaxed, and the elastic constants are read from the stresses, in the ground state's own method and magnetic order. The moduli are Hill's means for a dense polycrystal at 0 K. They say how a perfect crystal gives at first, and nothing of when it yields or breaks. Our DFT code, VASP or ABINIT gives the forces and stresses, and our own scripts fit the constants to them. Outside our DFT code they also relax the atoms, and they correct VASP's stress for its cutoff."}, "notes": ["VASP strained the relaxed crystal, in AM05."], "structure": {"cell": {"a": 6.539}, "sites": [["In", "4a", 0, 0, 0], ["Sb", "4c", 0.25, 0.25, 0.25]], "relaxed_in": "AM05", "starting_structure": "a measured one from the Crystallography Open Database"}, "values": {"bulk_modulus_in_GPa": 40, "shear_modulus_in_GPa": 21, "Young's_modulus_in_GPa": 55}, "notes_on_the_results": {"notes": ["Elastic constants in GPa (atoms relaxed under strains of about 2%): C₁₁ = 59.5, C₁₂ = 30.9, C₄₄ = 28.0.", "A polycrystal, by Hill's mean: bulk modulus 40.5 GPa, shear modulus 21.4 GPa, Young's modulus 54.6 GPa, Poisson's ratio 0.28."]}, "run_times": {"this_calculation": ["The learned potential PET-OMat, finite-difference Hessian to precondition DFT's relaxation, 2 runs (2 atoms): 10 s each on 4 vCPUs (AMD EPYC).", "VASP, AM05 relaxation in a fixed cell for the elastic constants, 2 runs (2 atoms, 18×18×18 k-mesh, 2 steps): 3.0 to 4.3 min each on 16 vCPUs (AMD EPYC).", "Together these used 2.0 vCPU-hours."]}}